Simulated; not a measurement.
{"subject": "Diffusion of one Co adatom on Nb(110)", "series": ["Adatoms on Nb(110), in which the adatom changes", "Co adatoms on metals' bcc (110) faces, in which the substrate's metal changes"], "substrate": "The cell has Nb₆₄ and one adatom, in 11.41 × 11.41 Å at 109°, and is 22.5 Å high. It was cut from the bcc crystal (a = 3.294 Å in r²SCAN+rVV10), with close-packed rows along x, and its lowest 32 atoms are held. The clean slab was relaxed in each semilocal method, also from one random shake, which found nothing lower by over 0.02 eV. No other reconstruction was tried, whatever the real face does.", "method": {"r²SCAN+rVV10": "Plane-wave PAW in the DFT code, with a cutoff of 510 eV (the middle of a smooth one), 3 × 3 k-points centred on Γ, Gaussian smearing of 0.15 eV extrapolated to zero, and a dipole correction. Spin is collinear, with a free moment. Each site and saddle is converged to 0.03 eV/Å on DFT's own forces, and each saddle's DFT curvature along its path is negative or nearly zero, unless a doubt says otherwise. Forces had an SCF tolerance of 1e-6 eV an atom, which is looser than the default. Each energy had the default, and the program's search for lower electronic states.", "PBEsol": "Converged in the same way at its own lattice constant (-0.7%), with a cutoff of 420 eV. Its points began at r²SCAN+rVV10's, and it had no search of its own for other sites or paths.", "RPBE": "Converged in the same way at its own lattice constant (+1.1%), with a cutoff of 420 eV. Its points began at r²SCAN+rVV10's, and it had no search of its own for other sites or paths.", "search": "The learned potential PET-OMat-S v1.0.0, corrected to this case's 14 r²SCAN+rVV10 points, proposed the structures. From 6 unlike places it found 1 site and traced 2 paths between sites, and 1 exchange with one surface atom, of which DFT followed the lowest if it came within about 0.6 eV of the hops. Every energy here is DFT's, but which sites a saddle joins, and the stability of each point in other directions, rest on that corrected potential. An exchange that DFT didn't follow can still end far below the adatom's lowest site.", "left_out": "The energies have no zero-point or thermal part, and no spin–orbit coupling. The cell is neutral, and the surface has no defects but those named."}, "known_errors": ["Against 87 measured barriers on flat faces, mostly of metals, r²SCAN+rVV10's median error is 26% (0.08 eV), more often too high than too low, which misses our mark of 20%. Between cases that share an adatom or a substrate and differ by over 0.1 eV, it has the right order in 169 of 186 pairs, with a mean error of 47% of the mean difference. The measurements have errors too, and those of different laboratories sometimes differ severalfold. On the 67 that all three have, the median errors are 25% in r²SCAN+rVV10, 26% in PBEsol and 19% in RPBE.", "Against 26 measured adsorption energies of metal atoms, nearly all on metals, r²SCAN+rVV10's median error is 26% (0.53 eV; always guessing the measured median gives 15%), and it binds too strongly in 21. That misses our mark of 10%.", "A harder search from other starts, begun on another potential, was made for 24 random cases of this sort. It changed none of 31 barriers by over 0.03 eV, and 2 more had a value in only one of the searches. Rearranged structures are only met by chance, and it met one over 0.1 eV below the usual search's lowest in 1 of those cases. In one its lowest site was 1.6 eV (20%) higher.", "In 15 random cases on flat metals, two more layers with a finer k-mesh and more vacuum changed barriers by a mean of 0.01 eV (2% of their mean size) and at most 0.03 eV, and adsorption energies by a mean of 0.04 eV (1% or less of their mean size) and at most 0.14 eV. In 1 case the larger cell gave no barrier. In one more the two cells' lowest sites were unlike structures, 2.8 eV apart.", "In 11 random cases on flat metals, a wider cell changed barriers by a mean of 0.01 eV (3% of their mean size) and at most 0.07 eV, and adsorption energies by a mean of 0.04 eV (1% of their mean size) and at most 0.11 eV. In one more the two cells' lowest sites were unlike structures, 1.1 eV apart."], "meanings": "An adsorption energy is from the clean slab and the free atom, and is negative where the atom binds. A barrier for hopping is the highest saddle on the lowest route that was found from the adatom's lowest site to a copy of it, less that site's energy. A structure counts as rearranged, and not as a site, if an atom of the slab has left its place, or if the adatom lies over 2 Å below where it would touch the slab from above (by covalent radii).", "energies_eV": {"barrier for hopping, in the easiest direction": {"r²SCAN+rVV10": 0.323, "PBEsol": 0.445, "RPBE": 0.386}, "adsorption energy": {"r²SCAN+rVV10": -4.1, "PBEsol": -5.096, "RPBE": -3.893}}, "agreement_between_methods": ["The barrier for hopping spans 0.122 eV among these 3 methods, or 32% of their mean size.", "The adsorption energy spans 1.203 eV among these 3 methods, or 28% of their mean size.", "They agree on the sign of each energy that more than one of them gives."], "rates_per_second": {"about": "At 25, 100, 250 and 400 °C, for crossing one copy of that saddle from the site that its barrier counts from, by transition-state theory with no tunnelling or recrossing. Every method takes r²SCAN+rVV10's prefactors, which treat the adatom alone, on a held slab, as a quantum harmonic oscillator. The prefactors haven't been checked against measurements, and an error of 0.1 eV in a barrier changes a rate 49-fold at 25 °C and 5.6-fold at 400 °C.", "hopping, in the easiest direction": {"prefactor": "1.8e12, 1.8e12, 1.8e12, 1.8e12 (from vibrations of 1.6, 4.0 and 4.8 THz at the site, and 3.6 and 4.7 THz across the saddle)", "r²SCAN+rVV10": "6.3e6, 7.9e7, 1.4e9, 6.9e9", "PBEsol": "5.5e4, 1.8e6, 9.4e7, 8.5e8", "RPBE": "5.5e5, 1.1e7, 3.5e8, 2.3e9", "fastest_over_slowest": "1.2e2, 44, 15, 8.2"}}, "routes_in_r²SCAN+rVV10": {"barrier for hopping, in the easiest direction": "Routes of this height span the whole plane. On the corrected potential one of them has 1 move, of 2.9 Å, and advances by (2.9, 0.0) Å."}, "sites_and_saddles_in_r²SCAN+rVV10": {"lowest site": {"place": "a long bridge (the lattice's own site)", "nearest_neighbours_A": "2 Nb at 2.47, 2 Nb at 2.81", "height_over_the_clean_slab's_outermost_atom_A": 1.75, "most_displaced_atom_of_the_slab": "Nb, by 0.10 Å", "adatom's_Bader_charge_e": -0.52, "adatom's_Hirshfeld_moment_muB": 1.79, "cell's_moment_muB": 1.54, "change_in_the_work_function_eV": -0.17, "atoms_around_the_adatom_A": "Co 0.00 0.00 0.00; Nb -0.99 -1.40 -1.77; Nb 0.99 1.40 -1.77; Nb 1.85 -1.31 -1.67; Nb -1.85 1.31 -1.67; Nb 0.00 0.00 -4.01"}, "saddle of the hop": {"energy_over_the_lowest_site_eV": 0.323, "place": "a short bridge", "nearest_neighbours_A": "2 Nb at 2.43", "height_over_the_clean_slab's_outermost_atom_A": 1.86, "most_displaced_atom_of_the_slab": "Nb, by 0.14 Å", "adatom's_Bader_charge_e": -0.46, "adatom's_Hirshfeld_moment_muB": 1.89, "cell's_moment_muB": 1.93, "change_in_the_work_function_eV": -0.22, "adatom's_rough_share_of_the_motion_along_the_path": 0.92, "atoms_around_the_adatom_A": "Co 0.00 0.00 0.00; Nb -0.52 1.41 -1.91; Nb 0.52 -1.41 -1.91; Nb -2.29 -1.31 -1.76; Nb 2.29 1.31 -1.76; Nb -3.36 1.38 -1.84; Nb 3.37 -1.38 -1.84"}}, "clean_surface": {"work_function_eV": {"r²SCAN+rVV10": 4.67, "PBEsol": 4.6, "RPBE": 4.35}, "top_layer's_d_band_centre_from_the_Fermi_level_eV": {"r²SCAN+rVV10": {"Nb": 0.98}}}, "free_atom": {"moment_muB": {"r²SCAN+rVV10": 3.0, "PBEsol": 3.0, "RPBE": 3.0}}, "notes_on_the_results": {"doubts": ["The methods give the adatom unlike spins at its lowest site, with 1.8 μB in r²SCAN+rVV10, 0.0 μB in PBEsol and 0.7 μB in RPBE."]}, "run_times": ["r²SCAN+rVV10 relaxation of a bulk metal in the DFT code (1 atoms): 10 s on 8 vCPUs (AMD EPYC).", "r²SCAN+rVV10 relaxation of a clean slab (64 atoms): 424 s on 16 vCPUs (AMD EPYC).", "search for sites and paths on the learned potential PET-OMat-S v1.0.0 (65 atoms): 190 s on 8 vCPUs (Intel Xeon).", "r²SCAN+rVV10 single points that steer the search in the DFT code, 3 runs (65 atoms): 215 to 1,019 s each on 16 vCPUs (AMD EPYC, Intel Xeon, Intel Xeon 6975P-C).", "search for sites and paths on the learned potential PET-OMat-S v1.0.0, corrected to the DFT points so far, 3 runs (65 atoms): 79 to 197 s each on 8 vCPUs (AMD EPYC).", "r²SCAN+rVV10 points that settle a minimum, and its search for lower states, in the DFT code (65 atoms): 2,388 s on 16 vCPUs (Intel Xeon).", "r²SCAN+rVV10 points that settle a saddle, and its search for lower states, in the DFT code (65 atoms): 1,492 s on 16 vCPUs (AMD EPYC).", "r²SCAN+rVV10 single point of a clean slab, with the search for lower states, in the DFT code (64 atoms): 826 s on 16 vCPUs (Intel Xeon 6975P-C).", "r²SCAN+rVV10 states of a free atom in the DFT code (1 atoms): 152 s on 8 vCPUs (AMD EPYC).", "r²SCAN+rVV10 single points for the adatom's vibrations in the DFT code, 2 runs (65 atoms): 1,281 to 1,894 s each on 16 vCPUs (Intel Xeon).", "PBEsol relaxation of a bulk metal in the DFT code (1 atoms): 8 s on 8 vCPUs (AMD EPYC).", "PBEsol relaxation of a clean slab, 2 runs (64 atoms): 22 to 318 s each on 16 vCPUs (AMD EPYC).", "PBEsol single point of a clean slab, with the search for lower states, in the DFT code (64 atoms): 333 s on 16 vCPUs (AMD EPYC).", "PBEsol states of a free atom in the DFT code (1 atoms): 26 s on 8 vCPUs (AMD EPYC).", "PBEsol points that settle a minimum, and its search for lower states, in the DFT code (65 atoms): 555 s on 16 vCPUs (Intel Xeon).", "PBEsol points that settle a saddle, and its search for lower states, in the DFT code (65 atoms): 1,821 s on 16 vCPUs (Intel Xeon).", "RPBE relaxation of a bulk metal in the DFT code (1 atoms): 8 s on 8 vCPUs (AMD EPYC).", "RPBE relaxation of a clean slab, 2 runs (64 atoms): 37 to 348 s each on 16 vCPUs (AMD EPYC).", "RPBE single point of a clean slab, with the search for lower states, in the DFT code (64 atoms): 356 s on 16 vCPUs (AMD EPYC).", "RPBE states of a free atom in the DFT code (1 atoms): 30 s on 8 vCPUs (AMD EPYC).", "RPBE points that settle a minimum, and its search for lower states, in the DFT code (65 atoms): 923 s on 16 vCPUs (AMD EPYC 9755).", "RPBE points that settle a saddle, and its search for lower states, in the DFT code (65 atoms): 748 s on 16 vCPUs (Intel Xeon)."]}